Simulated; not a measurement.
{"formula": "Na2CeAs2", "space_group": "P-3m1", "property": "effective masses", "method": {"name": "r²SCAN+rVV10 without spin–orbit coupling or phonons, as the bare bands' conductivity masses, averaged over each edge's carriers at 300 K", "program": "The DFT code and BoltzTraP2 26.3.1"}, "notes": ["A carrier's mass is the harmonic mean over directions.", "The distance to the next band is the least at one k-point, among the states within 0.1 eV of the edge.", "A density-of-states mass gives the effective density of states at 300 K, and can lie under the conductivity mass where a band isn't parabolic.", "Values are capped at 50 mₑ. A heavier mass is only rough, and the interpolation's noise can make it far too light.", "Coordinates of k are in the reciprocal axes of the conventional cell.", "The remaining notes are on the crystal's structure and ground state.", "r²SCAN leaves the 4f electron of trivalent Ce at the Fermi level, which can make an insulator a metal. A partly filled 4f shell has several states in r²SCAN, and a calculation can end in one that is up to 0.1 eV per atom above the lowest."], "caution": "Some of these results are doubtful; see the notes after them.", "values": {"electron_mass_mₑ": 45, "electron_masses_by_direction_mₑ": {"in the ab plane": 42, "along c": "over 50"}, "electron_density_of_states_mass_mₑ": 24, "effective_density_of_conduction_states_at_300_K_per_cm3": 3e+21, "conduction_bottom_at": "A", "distance_to_the_next_conduction_band_eV": 0.03, "hole_mass_mₑ": 1.6, "hole_masses_by_direction_mₑ": {"in the ab plane": 1.5, "along c": 2.0}, "hole_density_of_states_mass_mₑ": 7.8, "effective_density_of_valence_states_at_300_K_per_cm3": 5.5e+20, "valence_top_at": "near k = (0.14, 0.14, 0)", "distance_to_the_next_valence_band_eV": 0.0}, "structure": {"cell": {"a": 4.459, "c": 7.359}, "sites": [["Na", "2d", "1/3", "2/3", 0.3754], ["Ce", "1a", 0, 0, 0], ["As", "2d", "1/3", "2/3", 0.7998]], "relaxed_in": "r²SCAN+rVV10", "starting_structure": "a calculated one, made by putting other elements into a structure from the Materials Project or the Crystallography Open Database and relaxing it with the learned potential PET-OMat"}, "ground_state": {"method": "r²SCAN+rVV10", "program": "dft", "energy_above_hull_meV_per_atom": 44, "magnetic_order": "none"}, "notes_on_the_results": {"notes": ["Electrons, whose edge lies at A: 42.3 mₑ in the ab plane and 51 along c, with a harmonic mean of 44.9. Their density-of-states mass, with all bands and valleys, is 24.2 mₑ. At the edge's own wavevector, the next band lies 0.17 eV higher. Among the states within 0.1 eV of the edge, that vertical distance falls to about 0.03 eV.", "HSE06 puts the conduction bottom at H, so the electrons' masses may differ from these.", "HSE06 puts the valence top at Γ, so the holes' masses may differ from these.", "The conduction band may be cerium's 4f, which r²SCAN misplaces.", "The remaining notes are on the crystal's structure and ground state.", "At its size, the gap in r²SCAN+rVV10 is typically 20 to 40% too narrow, by our tests, and can be under half the real one.", "Its Ce comes out tetravalent, with no moment, which is doubtful in a compound without N, O, F or Cl: in our tests Ce was trivalent in all 30 such compounds that had a gap and a measured structure, though most of their formulas ask for that. So the real crystal, if it exists, may have moments on Ce, and then a narrower gap or none, whatever the method's usual error."], "on_the_method": {"known_error": "We have no test on bands as narrow as its electrons', whose masses depend strongly on the functional, and whose real carriers often hop as small polarons."}}, "run_times": {"this_property": ["r²SCAN+rVV10 single point with band energies, 3 runs (5 atoms, 240 k-points): from 9 s (bands at 1 k-point) to 11 s (bands at 120 k-points) on 4 vCPUs (Intel Xeon), summing to 30 s.", "r²SCAN+rVV10 single point with band energies, 4 runs (5 atoms, 240 k-points): from 6 s (bands at 264 k-points) to 14 s (bands at 320 k-points) on 16 vCPUs (Intel Xeon), summing to 43 s.", "BoltzTraP2, band interpolation and Boltzmann transport (5 atoms, 10 bands, 685 irreducible k-points): 34 s on 4 vCPUs (Intel Xeon).", "Together these used 16 vCPU-minutes."]}}